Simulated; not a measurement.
{"material": "amorphous Sn₄₅Al₂₈In₂₇ oxide", "nominal_atomic_percent": {"Al": 10.28, "In": 9.91, "O": 63.3, "Sn": 16.51}, "how_its_cells_were_made": "The learned potential PET-MAD-S 1.6 cooled 6 melts of about 99 atoms (starting temperature 3700 to 4100 K) at 81 to 90 K/ps, with its pressure corrected to DFT's, to 45% of their starting temperature, and then to 300 K in a few ps. VASP, in r²SCAN+rVV10 without spin, then relaxed each glass's atoms and volume at 0 K. Springs kept the hot anions from pairing. So fast a quench leaves more disorder than a real glass has, and the composition may really crystallise or unmix.", "cell": "Number 4 of 6. One cell's values scatter about the glass's.", "atoms_in_the_cell": {"Al": 11, "In": 9, "O": 64, "Sn": 17}, "structure": {"method": "A learned potential's quench, last relaxed in r²SCAN+rVV10 by our DFT code.", "cubic_cell_side_angstrom": 10.669, "positions_angstrom": {"Al": [[1.7, 7.89, 7.26], [8.26, 5.07, 2.23], [1.48, 6.82, 10.16], [9.94, 0.4, 0.55], [3.93, 10.44, 6.9], [3.27, 4.4, 3.28], [9.42, 4.8, 6.86], [9.86, 7.06, 4.62], [2.42, 4.73, 6.57], [6.98, 8.69, 9.82], [10.26, 9.33, 5.67]], "In": [[6.68, 1.42, 10.32], [1.85, 0.15, 8.93], [1.6, 1.84, 5.5], [0.82, 3.5, 8.69], [0.35, 4.49, 0.96], [4.39, 9.15, 0.52], [2.14, 7.3, 2.5], [8.42, 2.16, 4.25], [6.8, 8.7, 6.13]], "O": [[10.01, 8.74, 3.96], [5.99, 6.46, 4.57], [6.82, 9.1, 4.02], [4.79, 3.64, 3.77], [2.68, 6.5, 6.78], [8.22, 0.54, 0.77], [0.56, 6.96, 1.04], [5.9, 2.65, 8.5], [2.94, 1.43, 3.05], [8.5, 0.86, 6.13], [0.63, 0.02, 5.02], [8.59, 6.75, 2.99], [2.14, 9.36, 2.92], [6.54, 5.69, 1.71], [7.21, 3.34, 0.48], [0.85, 1.61, 7.49], [3.0, 7.21, 0.28], [9.33, 5.9, 8.27], [10.42, 2.67, 4.81], [10.56, 0.49, 9.6], [8.77, 8.23, 10.04], [0.56, 1.12, 1.64], [9.01, 5.63, 0.63], [2.71, 10.34, 0.17], [7.4, 8.61, 1.45], [10.25, 9.47, 1.33], [7.4, 4.06, 3.47], [0.53, 7.84, 6.01], [6.92, 5.61, 9.49], [8.79, 7.96, 5.97], [3.39, 0.74, 5.5], [6.64, 2.53, 5.49], [5.53, 7.64, 10.06], [0.6, 6.37, 3.67], [5.04, 10.25, 2.29], [0.62, 4.61, 6.91], [4.06, 8.9, 5.16], [6.65, 1.66, 2.82], [1.39, 5.11, 9.94], [5.34, 7.39, 7.04], [2.26, 3.91, 4.94], [2.79, 3.48, 7.73], [3.73, 0.92, 8.3], [4.14, 4.54, 1.55], [5.99, 10.13, 10.23], [1.72, 4.06, 2.47], [5.7, 10.46, 6.69], [0.82, 7.72, 8.8], [7.46, 8.63, 8.11], [9.06, 3.28, 7.84], [2.64, 9.36, 7.55], [3.28, 6.13, 3.82], [4.66, 2.11, 0.47], [4.69, 7.57, 2.02], [9.72, 4.07, 2.54], [10.01, 3.27, 10.24], [7.84, 0.87, 8.67], [10.12, 9.73, 7.42], [4.55, 4.92, 6.28], [4.42, 4.93, 9.38], [2.19, 2.4, 10.12], [8.98, 0.41, 3.31], [7.26, 5.01, 6.68], [9.49, 5.36, 5.19]], "Sn": [[9.62, 1.02, 7.82], [8.44, 4.42, 9.69], [4.84, 6.07, 0.43], [6.5, 7.42, 2.89], [2.58, 1.44, 1.14], [4.17, 6.92, 5.44], [6.74, 1.43, 7.09], [5.75, 5.62, 7.92], [9.33, 7.68, 1.21], [0.34, 4.42, 4.08], [7.23, 10.46, 2.44], [0.23, 10.3, 3.08], [4.0, 2.82, 9.16], [3.72, 10.36, 3.79], [5.79, 3.31, 2.0], [9.36, 7.91, 8.1], [6.18, 4.42, 5.07]]}}, "density": {"method": "The volume that VASP's r²SCAN+rVV10 gave after the learned potential's quench.", "known_error": "It was 4% from the measured density (root mean square) in 45 oxide glasses and dense films.", "g_per_cm3": 5.98}, "thermal_conductivity": {"method": "Calculated by the harmonic theory of Allen and Feldman, in r²SCAN+rVV10 without spin, by our plane-wave PAW DFT code. That relaxed the cell's atoms again at its volume, to 0.003 eV/Å, and found its force constants by perturbation theory, at 500 eV and Γ. They were interpolated to 4×4×4 wavevectors, with the long-ranged forces of the Born charges. A mode's diffusivity sums its couplings to the others by the heat flux, and we gave that sum's delta function a Gaussian's standard deviation of 1.2 meV, which is four spacings of the lower half of the modes. The modes have Bose–Einstein statistics, and the structure is frozen at every temperature. Anharmonicity, the long free paths of sound waves, any electrons' heat and a film's interfaces are left out.", "known_error": "It usually reads low, and it failed its check on films. For about 55 bulk oxide glasses at room temperature, it gave a median 0.8 of the measured value, and 0.65 to 1.1 for eight in ten. About a quarter of those were measured as diffusivities, which we multiplied by our own heat capacities. For 19 oxide and nitride films the median was 0.8 too, but that range was 0.5 to 1.6, and it predicted the changes between one laboratory's films no better than assuming none. In–Zn and In–Ga–Zn oxides read 0.45 to 0.75, and no oxide of Hf or Zr could be checked. Other temperatures are nearly unchecked, and the cold values can be much lower still, as Si₃N₄'s was at 100 K.", "at_300_k_w_per_m_k": 0.864, "along_x_y_and_z_at_300_k_w_per_m_k": [0.885, 0.814, 0.892], "by_temperature_w_per_m_k": {"100 K": 0.437, "150 K": 0.6, "200 K": 0.718, "250 K": 0.803, "300 K": 0.864, "400 K": 0.94, "500 K": 0.982, "600 K": 1.01}}, "dielectric_response": {"method": "Perturbation theory in r²SCAN+rVV10 by our DFT code, on a shifted 2×2×2 mesh, with the ions' part from the harmonic modes at Γ. One soft mode can dominate that part in a cell.", "known_error": "These weren't themselves checked against measurements. In 356 oxide cells both constants were a median 2% above those of a method in VASP, whose static constant erred by about 25% against measured oxides. That one was 1.6 to 1.8 times too high for five of nine films with much La or Zr, and only 0.4 to 0.6 of the four highest measured constants, those of Nb₂O₅, SrTa₂O₆, LaLuO₃ and a bismuth borate.", "electronic_dielectric_constant": 3.96, "static_dielectric_constant": 14.5, "mean_born_charges_e": {"Al": 2.94, "In": 3.35, "O": -2.05, "Sn": 4.03}}, "run_times": ["r²SCAN+rVV10 relaxation, perturbation theory with a field and Allen–Feldman sums in our DFT code (101 atoms): 570 s on 16 vCPUs (AMD EPYC)."]}